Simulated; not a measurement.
{"formula": "LiTaO3", "space_group": "P4mm", "property": "lattice thermal conductivity", "of": {"temperature_K": 300}, "method": {"name": "harmonic phonons by finite displacements in r²SCAN", "program": "Our DFT code for the forces and phonopy 4.13 for the interpolation, with our own scripts for the force constants and sums", "known_error": "In our tests of r²SCAN, 11 of 136 crystals with a measured structure had an imaginary mode, and in 7 crystals whose lowest mode was at 20i to 73i cm⁻¹, VASP's lay within 9 cm⁻¹ of it."}, "notes": ["The values leave out spin–orbit coupling.", "The remaining notes are on the crystal's structure and ground state.", "The gap in r²SCAN is typically 20 to 30% too narrow, by our tests."], "caution": "Some of these results are doubtful; see the notes after them.", "values": {"conductivity_W_per_m_K": null}, "structure": {"cell": {"a": 3.916, "c": 4.022}, "sites": [["Li", "1a", 0, 0, 0], ["Ta", "1b", 0.5, 0.5, 0.2644], ["O", "1b", 0.5, 0.5, 0.7168], ["O", "2c", 0.5, 0, 0.1911]], "relaxed_in": "r²SCAN", "starting_structure": "a calculated one from the Open Quantum Materials Database"}, "ground_state": {"method": "r²SCAN", "program": "our DFT code", "energy_above_hull_meV_per_atom": 93, "magnetic_order": "none"}, "notes_on_the_results": {"notes": ["No conductivity was calculated, since the Boltzmann equation needs every phonon to be real.", "There are imaginary modes at 2 of the 10 wavevectors that were calculated. The lowest calculated mode is 83i cm⁻¹ at A. It has 91% of its kinetic energy on O. O moves furthest. So the crystal would distort at 0 K, unless zero-point motion prevents it. Heat can make such a structure stable, which harmonic phonons can't show.", "The remaining notes are on the crystal's structure and ground state.", "The crystal lies 93 meV per atom above another structure of this formula, a measured one (COD 2101846) in space group R3c."]}, "run_times": {"this_property": ["Our DFT code, r²SCAN single point, 29 runs: from 9 s (5 atoms, 256 k-points) to 29 s (10 atoms, 128 k-points) on 4 vCPUs (Intel Xeon), summing to 8.2 min.", "Our DFT code, r²SCAN single point, 28 runs (20 atoms, 64 k-points): 5 to 20 s each on 16 vCPUs, summing to 4.9 min.", "Our DFT code, r²SCAN DFPT permittivity and Born charges with their ground state (5 atoms, 128 k-points, further k-points of its own for the field's response): 16 s on 4 vCPUs (Intel Xeon).", "phonopy, phonon spectrum and thermal properties from given force constants (5 atoms): 2 s on 4 vCPUs (Intel Xeon).", "phonopy, phonon density of states from given force constants (5 atoms): 2 s on 4 vCPUs (Intel Xeon).", "Together these used 1.9 vCPU-hours."]}}